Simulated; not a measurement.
{"material": "amorphous SiO₂/largely crystalline HfO₂ with an oxide layer of 75% Dy and 25% Ca", "family": "dipole layers between amorphous silica and largely crystalline hafnia", "design": {"dopant": "Ca", "codopant": "Dy", "share": 75}, "added_cations_1e14_per_cm2": {"Ca": 1.81, "Dy": 5.44}, "method": "Learned potentials made this structure. NEP89 quenched the two films, and PET-MAD relaxed them, and then, with every mass set to 25 u, melted the middle of the stack at 5000 K, held it at 3200 K for 4.5 ps, cooled it to 1400 K in 9 ps and then to 100 K, and relaxed it. r²SCAN in our DFT code at 500 eV (PAW, Γ point, dipole correction) then relaxed it for up to 12 steps, towards 0.12 eV/Å. Atoms tagged 0 stayed where the potentials put them, and those tagged 2 moved as one body. The undoped stacks' and crystalline oxides' values were calculated beforehand in our DFT code, with the same PAW files. A threshold shift is the vacuum step of a blank, which is the same stack with a layer of HfO₂, less this stack's. The learned potential is poor for open 4f shells, so it melted Y in place of Dy, and only the DFT relaxation tells the two apart. There Dy is trivalent, with its 4f electrons held in the core, so their levels are left out of the gap.", "check_against_measurements": "This method missed its check: for six elements, differences between mean shifts were 0.32 V off, where 0.25 was allowed and predicting no change gives 0.44. That supports a large change's direction, and not its size. The other quantities are unchecked. No measured shift was compared for Ca. Measured with Dy alone, in other stacks: about −0.25 V from a 1 nm cap, of which an unknown share reached the interface (Van Elshocht et al., Journal of Vacuum Science and Technology B 27, 209, 2009).", "limits": "There is no silicon channel, gate metal or fixed charge, and the layer was put at the interface by hand. The potentials have no explicit long-range electrostatics. PET-MAD's energies favour large dipoles more than r²SCAN's do, so it probably exaggerates differences between layers. The slab's free faces can set its gap. The melt's height is fixed by an assumed volume for each oxide, which the added thickness mostly repeats.", "note": "This is one small glass. Its step scatters from glass to glass by 0.6 to 1.2 V, depending on the layer, so only the mean of many is a prediction. A state's shares are as our DFT code divides it among the atoms, and another division would give other shares.", "caution": "Some of these results are doubtful; see the notes after them.", "zero_of_the_shifts": "The blank only adds HfO₂ to HfO₂, which should shift nothing, yet its vacuum step lies 0.26 ± 0.05 V from that of the stack with no layer, for an unknown cause. So the zero of these shifts is unsure by about that much, and those from the blank were mostly more negative than the measured ones.", "threshold_shift_of_all_cells_V": {"mean": -0.595, "standard_error": 0.078, "cells": 128, "mean_from_the_stack_with_no_layer": -0.33}, "r2SCAN": {"vacuum_step_hafnia_less_silica_eV": -1.575, "slab_gap_eV": 4.109, "highest_filled_state_shares": {"O": 0.96, "Si": 0.01, "Hf": 0.02, "Dy": 0.01, "Ca": 0.0}, "lowest_empty_state_shares": {"O": 0.39, "Si": 0.0, "Hf": 0.6, "Dy": 0.0, "Ca": 0.0}, "threshold_shift_V": -0.043, "largest_force_left_eV_per_angstrom": 0.328, "dopants": {"Ca": {"effective_coordination_number": 3.89, "oxygen_bond_angstrom": 2.287, "share_of_its_oxygens_on_Si": 0.78, "share_of_its_oxygens_on_Hf": 0.33}, "Dy": {"effective_coordination_number": 5.67, "oxygen_bond_angstrom": 2.292, "share_of_its_oxygens_on_Si": 0.6, "share_of_its_oxygens_on_Hf": 0.48}}, "Si_O_Si_bridges": 40, "oxygens_on_one_Si": 16, "O_O_bonds": 0}, "structure_from_the_learned_potentials": {"cell_angstrom": [10.5, 10.5, 29.0], "elements": "O O O O Si O Si O O O O O Si O O Si Si Si O Si Si O O O Si O Si O O Si O O O Si O O O O O Si Si O O Si O O O O O Si Si O O O O O O Si Si O Si O O O Si Si O O Si O O Si O O Hf Hf O O O O O O O O O Hf Hf O Hf O Hf Hf Hf Hf O O Hf O Hf O O O O O O O O Hf Hf O Hf Hf Hf O O O Hf O O O O O O Hf O Hf O O O O O O Hf Hf O O O Hf O O O O Hf Hf Dy Dy Dy O O Dy O O O O O O O Dy O O Dy Ca Ca", "tags": "1011000011011110101110010000111011011111000100010111010000001110010100101121121211222112121112222122121112122222112222212112111112122121111222121111111111111111111", "positions_angstrom": [[3.906, 8.842, 9.732], [8.443, 6.073, 7.763], [8.014, 8.387, 16.651], [5.123, 1.314, 12.986], [9.724, 2.888, 8.245], [2.887, 0.908, 7.949], [4.263, 3.494, 6.917], [10.034, 6.24, 5.754], [0.918, 9.238, 9.981], [8.547, 0.32, 11.688], [4.219, 4.968, 6.25], [9.698, 6.62, 10.142], [3.345, 1.895, 9.303], [5.298, 7.022, 10.208], [10.0, 8.625, 12.008], [7.697, 0.242, 5.774], [1.142, 2.047, 11.674], [8.454, 5.959, 6.13], [7.106, 2.332, 11.266], [5.801, 2.792, 16.279], [2.15, 6.816, 12.056], [3.634, 6.554, 8.112], [2.22, 6.694, 5.948], [10.042, 2.468, 11.607], [1.938, 1.7, 6.863], [7.77, 4.581, 5.54], [6.352, 8.117, 6.034], [4.83, 7.526, 5.89], [7.673, 4.932, 10.026], [5.476, 2.177, 11.627], [8.079, 6.725, 18.743], [3.028, 2.708, 6.161], [8.914, 8.9, 8.999], [8.895, 5.492, 9.222], [8.655, 2.882, 7.057], [9.04, 1.889, 9.384], [5.655, 8.891, 12.026], [3.188, 6.088, 12.996], [5.005, 3.716, 11.941], [8.654, 1.774, 10.98], [7.491, 9.409, 8.418], [9.236, 10.458, 5.331], [0.541, 7.594, 7.848], [0.914, 9.403, 11.597], [6.641, 9.567, 5.302], [3.904, 3.24, 8.509], [10.012, 4.357, 8.879], [6.573, 9.575, 9.762], [6.643, 8.289, 7.617], [3.751, 7.19, 9.568], [6.448, 8.066, 16.223], [5.408, 3.45, 17.823], [7.672, 0.173, 7.409], [8.248, 6.919, 12.366], [0.144, 10.117, 7.616], [0.609, 8.67, 5.447], [5.844, 3.1, 6.746], [0.024, 8.908, 8.696], [0.727, 7.261, 6.248], [7.322, 1.73, 5.222], [9.731, 6.983, 11.716], [2.008, 2.099, 10.251], [2.582, 6.585, 10.488], [1.306, 0.767, 5.691], [0.179, 10.134, 5.985], [5.378, 8.714, 10.466], [0.671, 2.4, 7.664], [0.593, 6.304, 12.327], [3.73, 6.478, 6.514], [7.495, 7.1, 5.488], [4.591, 1.533, 10.336], [7.357, 3.101, 6.129], [10.28, 1.683, 19.988], [8.095, 3.926, 18.51], [7.492, 7.128, 23.35], [1.5, 3.678, 19.693], [2.575, 5.088, 15.553], [8.64, 1.878, 23.777], [5.553, 5.429, 19.926], [8.966, 3.629, 21.964], [5.085, 0.12, 18.308], [3.106, 9.273, 16.12], [3.389, 5.374, 23.775], [0.992, 3.625, 21.772], [0.953, 8.877, 23.73], [1.199, 0.066, 19.686], [9.084, 2.04, 18.367], [8.641, 8.876, 23.778], [9.508, 5.387, 18.161], [6.24, 3.63, 21.765], [3.741, 8.997, 18.074], [6.428, 3.579, 19.643], [1.473, 7.044, 19.67], [7.492, 3.628, 23.351], [3.395, 8.882, 23.774], [6.199, 8.879, 23.719], [4.831, 8.88, 22.244], [8.115, 0.148, 18.165], [10.083, 8.878, 22.255], [3.394, 1.878, 23.773], [2.185, 1.395, 15.257], [3.711, 3.628, 21.957], [0.105, 3.55, 18.202], [0.397, 8.948, 15.419], [2.424, 8.864, 19.674], [3.716, 7.129, 21.964], [1.894, 2.936, 12.777], [4.831, 1.88, 22.244], [7.495, 0.127, 23.351], [0.95, 1.88, 23.732], [10.083, 1.879, 22.256], [2.245, 3.627, 23.354], [6.551, 0.127, 19.655], [0.143, 7.223, 18.08], [8.964, 7.131, 21.959], [6.195, 5.379, 23.722], [2.245, 7.128, 23.355], [6.242, 7.127, 21.763], [0.994, 7.131, 21.771], [10.419, 5.399, 20.031], [3.715, 0.131, 21.958], [5.606, 7.996, 17.741], [2.413, 1.863, 19.938], [2.249, 0.128, 23.356], [2.503, 5.36, 19.882], [3.843, 1.839, 18.386], [10.14, 1.538, 16.525], [5.062, 2.031, 20.066], [2.856, 7.078, 17.767], [0.947, 5.382, 23.723], [10.342, 5.3, 16.315], [8.637, 5.381, 23.774], [4.828, 5.378, 22.246], [6.349, 7.306, 19.66], [6.199, 1.881, 23.718], [7.574, 1.886, 19.847], [7.624, 8.917, 19.92], [9.075, 8.714, 18.485], [5.042, 8.816, 20.128], [8.968, 0.128, 21.965], [0.993, 0.127, 21.775], [6.242, 0.127, 21.765], [1.198, 10.5, 16.29], [10.079, 5.381, 22.25], [4.184, 0.222, 14.676], [4.337, 5.46, 16.783], [3.552, 4.048, 13.578], [2.504, 0.316, 18.005], [5.201, 3.931, 15.294], [7.704, 9.127, 12.54], [7.304, 2.258, 16.297], [2.666, 3.415, 17.845], [0.127, 10.028, 18.042], [1.117, 0.415, 12.079], [6.184, 9.384, 15.206], [4.691, 1.591, 16.279], [10.354, 8.843, 20.19], [1.148, 3.38, 16.188], [5.882, 6.669, 15.678], [2.077, 8.463, 12.263], [1.259, 7.012, 16.055], [6.422, 5.474, 11.58], [8.093, 0.204, 15.929]]}, "structure_after_r2SCAN": {"cell_angstrom": [10.5, 10.5, 29.0], "elements": "O O O O Si O Si O O O O O Si O O Si Si Si O Si Si O O O Si O Si O O Si O O O Si O O O O O Si Si O O Si O O O O O Si Si O O O O O O Si Si O Si O O O Si Si O O Si O O Si O O Hf Hf O O O O O O O O O Hf Hf O Hf O Hf Hf Hf Hf O O Hf O Hf O O O O O O O O Hf Hf O Hf Hf Hf O O O Hf O O O O O O Hf O Hf O O O O O O Hf Hf O O O Hf O O O O Hf Hf Dy Dy Dy O O Dy O O O O O O O Dy O O Dy Ca Ca", "tags": "1011000011011110101110010000111011011111000100010111010000001110010100101121121211222112121112222122121112122222112222212112111112122121111222121111111111111111111", "positions_angstrom": [[3.847, 8.847, 9.567], [8.443, 6.073, 7.763], [8.716, 7.852, 15.733], [5.083, 1.608, 12.554], [9.724, 2.888, 8.245], [2.887, 0.908, 7.949], [4.263, 3.494, 6.917], [10.034, 6.24, 5.754], [0.972, 9.268, 9.921], [8.685, 0.35, 11.724], [4.219, 4.968, 6.25], [9.809, 6.669, 10.062], [3.415, 1.858, 9.232], [5.259, 7.127, 10.343], [10.089, 8.625, 11.94], [7.697, 0.242, 5.774], [1.239, 1.995, 11.677], [8.454, 5.959, 6.13], [7.26, 2.32, 11.054], [6.466, 2.366, 15.307], [2.18, 6.76, 11.959], [3.634, 6.554, 8.112], [2.22, 6.694, 5.948], [10.171, 2.474, 11.549], [1.938, 1.7, 6.863], [7.77, 4.581, 5.54], [6.352, 8.117, 6.034], [4.83, 7.526, 5.89], [7.738, 5.06, 10.122], [5.629, 2.26, 11.175], [8.858, 6.16, 17.795], [3.028, 2.708, 6.161], [8.911, 8.923, 9.034], [8.929, 5.526, 9.224], [8.655, 2.882, 7.057], [9.166, 1.809, 9.347], [5.389, 9.222, 11.946], [3.127, 5.992, 12.969], [5.136, 3.814, 11.272], [8.801, 1.752, 10.939], [7.491, 9.409, 8.418], [9.236, 10.458, 5.331], [0.541, 7.594, 7.848], [1.002, 9.37, 11.533], [6.641, 9.567, 5.302], [3.904, 3.24, 8.509], [10.012, 4.357, 8.879], [6.614, 9.519, 9.818], [6.643, 8.289, 7.617], [3.769, 7.169, 9.555], [7.184, 7.568, 15.241], [6.195, 2.96, 16.913], [7.672, 0.173, 7.409], [8.336, 6.948, 12.258], [0.144, 10.117, 7.616], [0.609, 8.67, 5.447], [5.844, 3.1, 6.746], [0.024, 8.908, 8.696], [0.727, 7.261, 6.248], [7.322, 1.73, 5.222], [9.816, 6.995, 11.647], [2.214, 2.088, 10.336], [2.607, 6.486, 10.418], [1.306, 0.767, 5.691], [0.179, 10.134, 5.985], [5.238, 8.829, 10.414], [0.671, 2.4, 7.664], [0.637, 6.271, 12.264], [3.73, 6.478, 6.514], [7.495, 7.1, 5.488], [4.803, 1.401, 9.99], [7.357, 3.101, 6.129], [11.144, 1.174, 19.145], [8.889, 3.333, 17.573], [8.357, 6.57, 22.425], [2.319, 3.103, 18.762], [3.365, 4.521, 15.04], [9.505, 1.321, 22.853], [6.379, 4.876, 18.985], [9.831, 3.072, 21.04], [5.892, -0.45, 17.323], [3.771, 8.73, 15.257], [4.255, 4.817, 22.851], [1.857, 3.068, 20.847], [1.818, 8.32, 22.806], [2.056, -0.473, 18.823], [9.931, 1.445, 17.552], [9.506, 8.319, 22.853], [10.294, 4.829, 17.263], [7.106, 3.073, 20.841], [4.514, 8.458, 17.173], [7.251, 3.013, 18.707], [2.269, 6.5, 18.739], [8.358, 3.071, 22.427], [4.261, 8.324, 22.85], [7.065, 8.322, 22.794], [5.697, 8.323, 21.32], [8.855, -0.364, 17.201], [10.949, 8.321, 21.331], [4.26, 1.321, 22.849], [2.814, 0.813, 14.434], [4.576, 3.071, 21.032], [0.867, 2.994, 17.321], [1.011, 8.39, 14.751], [3.248, 8.325, 18.796], [4.581, 6.571, 21.04], [1.904, 2.86, 12.872], [5.696, 1.323, 21.32], [8.36, -0.431, 22.426], [1.816, 1.322, 22.808], [10.948, 1.322, 21.332], [3.11, 3.069, 22.43], [7.346, -0.424, 18.694], [0.919, 6.683, 17.178], [9.83, 6.574, 21.035], [7.06, 4.822, 22.797], [3.11, 6.571, 22.431], [7.107, 6.569, 20.839], [1.859, 6.574, 20.846], [11.239, 4.857, 19.122], [4.58, -0.426, 21.033], [6.34, 7.345, 16.762], [3.262, 1.29, 19.102], [3.115, -0.43, 22.432], [3.311, 4.801, 18.924], [4.636, 1.288, 17.483], [10.829, 1.019, 15.632], [5.917, 1.45, 19.127], [3.628, 6.573, 16.919], [1.813, 4.825, 22.798], [11.094, 4.758, 15.419], [9.503, 4.824, 22.85], [5.694, 4.82, 21.322], [7.172, 6.756, 18.728], [7.064, 1.324, 22.794], [8.406, 1.323, 18.969], [8.443, 8.369, 18.937], [9.875, 8.177, 17.503], [5.888, 8.282, 19.185], [9.833, -0.429, 21.041], [1.859, -0.43, 20.851], [7.108, -0.43, 20.84], [1.887, 9.924, 15.495], [10.944, 4.824, 21.326], [4.689, -0.184, 13.859], [5.163, 5.026, 16.087], [3.944, 3.707, 13.094], [3.295, -0.239, 17.13], [5.885, 3.612, 14.443], [7.656, 9.066, 12.097], [7.919, 1.777, 15.13], [3.389, 2.76, 16.986], [0.839, 9.65, 17.255], [1.173, 0.374, 12.034], [6.948, 8.956, 14.287], [5.328, 1.201, 15.406], [11.177, 8.262, 19.264], [1.776, 2.8, 15.267], [6.514, 6.274, 14.543], [2.199, 8.413, 12.09], [2.067, 6.432, 15.148], [6.62, 5.459, 11.863], [8.907, -0.172, 14.945]]}, "notes_on_the_results": {"known_limit": "Where our DFT code holds a lanthanide's 4f shell in the core, it uses pslibrary's PAW files with an added f projector. That projector was set by agreement with VASP, so a repeat in VASP isn't wholly independent. "}, "run_times": ["melt and quench of 2 cells with the learned potential PET-MAD, 64 runs (163 atoms): 2,611 to 8,496 s each on 4 vCPUs (AMD EPYC, Intel Xeon).", "r²SCAN relaxation in our DFT code, 128 runs (163 atoms): 133 to 1,072 s each on 16 vCPUs (AMD EPYC, Intel Xeon).", "HSE06 single point in our DFT code, 4 runs (163 atoms): 507 to 1,267 s each on 16 vCPUs (AMD EPYC, Intel Xeon)."]}